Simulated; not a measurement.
{"formula": "NiMnSe4", "space_group": "P2/m", "property": "orbital make-up of the electronic states", "method": {"name": "r²SCAN+rVV10, with Löwdin's projections of the states", "program": "our DFT code", "known_error": "In our tests on 61 crystals, our DFT code and VASP agreed within 0.05 eV on a centre and 1 point on a share nine times in ten, but another choice of orbitals often changes a share by 10 to 60% of itself, and typically moves a centre by 0.1 eV, or by 0.3 for an early metal's d and 0.7 for a metal's p."}, "notes": ["Our DFT code projects the states on free atoms' orbitals, made orthogonal by Löwdin's method, and our own script averages over energy, so counts and shares are approximate.", "A shell's centre is the mean energy of the middle 80% of its filled states, over all its element's atoms, and its marks are the means around their 10% and 90% points. Its count includes its share of the bonds, so a formally empty shell has one too.", "Energies are from the Fermi level, and states are counted down to −12 eV, or −17 for Se 4p. A shell may have gaps between its marks, so its centre is a mean and needn't be a level. Weight in a distant band can pull a mark far out, and the centre too.", "Densities of states are of both spins, and are converged to about 5%, except beside narrow peaks and in dips. Those at the Fermi level are averaged over about 0.1 eV, so beside a steep edge they take in its tail.", "The rest of the states lies in shells that aren't named, such as most elements' outer s, or in no orbital, as between the atoms. Most metals' empty p shells aren't projected on, so their neighbours' counts and shares take in part of that weight.", "These states are calculated without spin–orbit coupling, which would split Se 4p.", "The remaining notes are on the crystal's structure and ground state.", "Without a U, r²SCAN+rVV10 can turn an insulating sulfide or selenide with moments into a metal, as r²SCAN did GaV₄S₈ in our tests, though most such metals had no gap in HSE06 either.", "r²SCAN+rVV10 can give a metal moments that are too large, or that the real one lacks, and can choose the wrong order."], "caution": "The crystal's structure or ground state is in some doubt; see the notes after the results.", "structure": {"cell": {"a": 5.348, "b": 3.559, "c": 6.16, "beta": 90.33}, "sites": [["Ni", "1a", 0, 0, 0], ["Mn", "1f", 0, 0.5, 0.5], ["Se", "2m", 0.2529, 0, 0.328], ["Se", "2n", 0.2374, 0.5, 0.8439]], "relaxed_in": "r²SCAN+rVV10", "starting_structure": "a calculated one from the Alexandria database"}, "values": {"filled_shells": {"Ni 3d": {"electrons_per_atom": 8.6, "centre_eV": -2.89, "lower_mark_eV": -4.5, "upper_mark_eV": -1.6}, "Mn 3d": {"electrons_per_atom": 5.3, "centre_eV": -3.58, "lower_mark_eV": -5.1, "upper_mark_eV": -2.0}, "Se 4p": {"electrons_per_atom": 4.4, "centre_eV": -3.46, "lower_mark_eV": -5.7, "upper_mark_eV": -1.1}}, "states_at_the_fermi_level_per_eV_per_atom": 0.31, "mean_states_per_eV_per_atom_in_ranges_from_the_fermi_level": {"−1.5 to 0 eV": 0.42, "−0.3 to 0 eV": 0.28, "0 to 0.3 eV": 0.46, "0 to 1.5 eV": 0.72}, "shares_at_the_fermi_level_percent": {"Se 4p": 65, "Ni 3d": 17, "Mn 3d": 13, "the rest": 5}, "states_at_the_fermi_level_per_eV_per_atom_of_its_element": {"Ni 3d": 0.32, "Mn 3d": 0.23, "Se 4p": 0.3}}, "ground_state": {"method": "r²SCAN+rVV10", "program": "our DFT code", "energy_above_hull_meV_per_atom": 35, "magnetic_order": "ferromagnetic", "kind_of_order_is_decided_in_this_method": false}, "notes_on_the_results": {"notes": ["Within 1.5 eV of the Fermi level the density of states, per eV and atom and averaged over about 0.1 eV, is highest (1.02) at +1.45 eV. Within 1.5 eV of the Fermi level it is lowest (0.28) at −0.15 eV.", "The remaining notes are on the crystal's structure and ground state.", "The magnetic order is undecided, since the lowest states are too close to rank with confidence."]}, "run_times": {"this_property": ["Our DFT code, r²SCAN+rVV10 single point with density of states (6 atoms, 420 k-points, 2,376-point k-mesh for the density of states, spin-polarised): 79 s on 16 vCPUs (AMD EPYC)."]}}